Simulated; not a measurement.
{"formula": "La3MgIn3", "space_group": "C2/m", "property": "magnetic ordering temperature, exchange couplings and magnons", "method": {"name": "r²SCAN linear response, with a classical Monte Carlo", "program": "The DFT code and UppASD 6.0.2"}, "notes": ["The spins are turned slightly, with all the electrons free to relax, and the energy is mapped on E = −Σ J e·e over pairs of unit vectors, so a positive J favours parallel spins.", "The response is on a k-mesh of 240 points, with 152 empty bands and a smearing of 0.1 eV.", "The model leaves out anisotropy, which can hold a collinear order against a small gain.", "The Curie–Weiss temperature is much rougher than an ordering temperature, and can have the wrong sign where couplings compete.", "A coupling's neighbours are the number of such pairs that an atom of its first site has, on average.", "An element's sites are numbered as they come in the structure."], "caution": "Some of these results are doubtful; see the notes after them.", "values": {"curie_temperature_K": null, "mean_field_temperature_K": null, "curie_weiss_temperature_K": 30, "model_keeps_the_order": false, "magnon_bandwidth_meV": null, "mean_spins_with_what_they_induce_μB": {"La1": 0.11, "La2": 0.21, "La3": 0.22}, "chief_couplings": [{"pair": "La2–La3", "distance_Å": 3.9, "neighbours": 1, "J_meV": 0.03}, {"pair": "La2–La3", "distance_Å": 4.17, "neighbours": 2, "J_meV": 1.6}, {"pair": "La2–La2", "distance_Å": 4.02, "neighbours": 1, "J_meV": 0.52}, {"pair": "La2–La2", "distance_Å": 4.49, "neighbours": 2, "J_meV": 0.74}, {"pair": "La1–La1", "distance_Å": 4.11, "neighbours": 1, "J_meV": -0.04}, {"pair": "La1–La3", "distance_Å": 4.16, "neighbours": 1, "J_meV": 0.33}, {"pair": "La1–La3", "distance_Å": 4.27, "neighbours": 2, "J_meV": 0.9}, {"pair": "La1–La2", "distance_Å": 4.39, "neighbours": 1, "J_meV": 0.75}, {"pair": "La3–La3", "distance_Å": 4.9, "neighbours": 2, "J_meV": 0.99}, {"pair": "La3–La3", "distance_Å": 7.41, "neighbours": 1, "J_meV": 0.35}]}, "structure": {"cell": {"a": 12.032, "b": 4.895, "c": 15.798, "beta": 109.97}, "sites": [["La", "4i", 0.0288, 0, 0.3789], ["La", "4i", 0.0945, 0, 0.9168], ["La", "4i", 0.243, 0, 0.2206], ["Mg", "4i", 0.2573, 0, 0.5954], ["In", "4i", 0.3742, 0, 0.4502], ["In", "4i", 0.3845, 0, 0.9277], ["In", "4i", 0.4598, 0, 0.7659]], "relaxed_in": "r²SCAN", "starting_structure": "a calculated one from the Alexandria database"}, "ground_state": {"method": "r²SCAN", "program": "dft", "energy_above_hull_meV_per_atom": 35, "magnetic_order": "ferromagnetic"}, "notes_on_the_results": {"notes": ["No d or f shell in it has a moment of over 0.25 μB, so the model takes the atoms with the largest moments for its spins. Such moments needn't act as rigid spins, so its temperatures may be far off.", "In this calculation it is a metal.", "All of one atom's couplings add up to: La1 +3.57, La2 +9.03, La3 +8.35 meV. The model fades them out between 7 and 14 Å, and each sum is of the faded ones, though the chief couplings are given whole. Couplings that aren't listed change these sums markedly.", "Cooled in UppASD, the model ends in another collinear order, 0.27 meV per spin below this order. That gain is 7.2% of the cooled state's energy. In that state the La1–La3 pairs at 6.46 Å that are parallel in this order have a mean cosine of −1.00, and the La3–La3 pairs at 9.11 Å that are parallel in this order have a mean cosine of −1.00.", "In a classical Monte Carlo (UppASD) the cooled state orders at 22 K, against 31 K in mean field. Since that state isn't the collinear order that was calculated, neither of its temperatures is given as a value. Moments this small change their size as they turn, which the model leaves out, so the temperatures may be wrong by a factor of two or more.", "The remaining notes are on the crystal's structure and ground state.", "DFT often gives a metal weak moments that the real one lacks, so this one's may not be real."]}, "run_times": {"this_property": ["r²SCAN single point (14 atoms, 36 k-points, spin-polarised, light settings): 39 s on 4 vCPUs (Intel Xeon).", "r²SCAN single point with exchange couplings (14 atoms, 240 k-points, spin-polarised): 85 min on 16 vCPUs (AMD EPYC).", "UppASD, classical Heisenberg Monte Carlo temperature scan with the model's ground state (6 spins and 484 couplings per cell, supercells of some thousands of spins): 64 s on 16 vCPUs (AMD EPYC).", "Together these used 23 vCPU-hours."]}}